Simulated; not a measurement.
{"formula": "C4H2ClF6N3O", "space_group": "P-1", "property": "effective masses", "method": {"name": "r²SCAN+rVV10 without spin–orbit coupling or phonons, as the bare bands' conductivity masses, averaged over each edge's carriers at 300 K", "program": "The DFT code and BoltzTraP2 26.3.1"}, "notes": ["A carrier's mass is the harmonic mean over directions.", "The distance to the next band is the least at one k-point, among the states within 0.1 eV of the edge.", "A density-of-states mass gives the effective density of states at 300 K, and can lie under the conductivity mass where a band isn't parabolic.", "Values are capped at 50 mₑ. A heavier mass is only rough, and the interpolation's noise can make it far too light.", "Coordinates of k are in the reciprocal axes of the conventional cell.", "The remaining notes are on the crystal's structure and ground state.", "In a crystal of molecules, the gap in r²SCAN+rVV10 was typically 35 to 45% narrower than by G₀W₀ in our tests."], "caution": "The crystal's structure or ground state is in some doubt; see the notes after the results.", "structure": {"cell": {"a": 4.798, "b": 6.788, "c": 12.941, "alpha": 76.82, "beta": 78.3, "gamma": 83.53}, "sites": [["C", "2i", 0.1541, 0.1558, 0.0777], ["C", "2i", 0.2939, 0.202, 0.163], ["C", "2i", 0.3253, 0.0582, 0.6378], ["C", "2i", 0.3536, 0.2761, 0.6415], ["H", "2i", 0.0377, 0.8241, 0.5264], ["H", "2i", 0.4316, 0.7595, 0.7001], ["O", "2i", 0.1572, 0.8216, 0.5806], ["N", "2i", 0.1726, 0.0274, 0.573], ["N", "2i", 0.4042, 0.0553, 0.2254], ["N", "2i", 0.4552, 0.9049, 0.7036], ["Cl", "2i", 0.3099, 0.4547, 0.1606], ["F", "2i", 0.0906, 0.7291, 0.9304], ["F", "2i", 0.0957, 0.9617, 0.1005], ["F", "2i", 0.2275, 0.4015, 0.5664], ["F", "2i", 0.2301, 0.316, 0.7378], ["F", "2i", 0.3239, 0.195, 0.9804], ["F", "2i", 0.3729, 0.6803, 0.376]], "relaxed_in": "r²SCAN+rVV10", "starting_structure": "a measured one from the Crystallography Open Database"}, "values": {"electron_mass_mₑ": 5.0, "electron_masses_by_direction_mₑ": {"at 21° from [1−11]": 2.8, "at 30° from [11−1]": 4.5, "at 16° from b": "over 50"}, "electron_density_of_states_mass_mₑ": 6.7, "effective_density_of_conduction_states_at_300_K_per_cm3": 4.3e+20, "conduction_bottom_at": "zone-boundary point k = (0.5, 0, 0)", "distance_to_the_next_conduction_band_eV": 0.0, "hole_mass_mₑ": 49, "hole_masses_by_direction_mₑ": {"at 11° from a": 25, "at 17° from the normal to the ab plane": "over 50", "at 7° from the normal to the ac plane": "over 50"}, "hole_density_of_states_mass_mₑ": 21, "effective_density_of_valence_states_at_300_K_per_cm3": 2.4e+21, "valence_top_at": "zone-boundary point k = (0.5, 0, 0)", "distance_to_the_next_valence_band_eV": 0.01}, "ground_state": {"method": "r²SCAN+rVV10", "program": "dft", "energy_above_hull_meV_per_atom": 298, "magnetic_order": "none"}, "notes_on_the_results": {"notes": ["Electrons, whose edge lies at the zone-boundary point k = (0.5, 0, 0): 2.75 mₑ at 21° from [1−11], 4.50 at 30° from [11−1] and 80 at 16° from b, with a harmonic mean of 5.02. Their density-of-states mass, with all bands and valleys, is 6.67 mₑ. At the edge's own wavevector, the next band lies 0.19 eV higher. Among the states within 0.1 eV of the edge, that vertical distance falls to zero.", "Holes, whose edge lies at the zone-boundary point k = (0.5, 0, 0): 25.0 mₑ at 11° from a, 81 at 17° from the normal to the ab plane and 110 at 7° from the normal to the ac plane, with a harmonic mean of 48.7. Their density-of-states mass, with all bands and valleys, is 21.2 mₑ. At the edge's own wavevector, the next band lies 0.21 eV lower. Among the states within 0.1 eV of the edge, that vertical distance falls to about 0.01 eV.", "The remaining notes are on the crystal's structure and ground state.", "The crystal's relaxation moved far from the starting structure.", "Its volume ends 11% smaller and its cell's a ends 7% shorter than in the measured structure from which it began. The calculation leaves out thermal and zero-point expansion."], "on_the_method": {"known_error": "We have no test on crystals of molecules or on bands as narrow as its electrons' and holes', whose masses depend strongly on the functional, and whose real carriers often hop as small polarons."}}, "run_times": {"this_property": ["r²SCAN+rVV10 single point with band energies, 6 runs (34 atoms, 30 k-points): from 6 s (bands at 1 k-point) to 33 s (bands at 320 k-points) on 16 vCPUs (AMD EPYC), summing to 2.0 min.", "BoltzTraP2, band interpolation and Boltzmann transport (34 atoms, 4 bands, 484 irreducible k-points): 6 s on 4 vCPUs (AMD EPYC).", "Together these used 33 vCPU-minutes."]}}